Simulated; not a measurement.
{"formula": "MoP", "space_group": "P-6m2", "property": "surface energy and work function", "of": {"face": "(0 0 0 1)", "termination": "half a plane of P, with Mo at 1.59 Å beneath it as cut"}, "method": {"name": "r²SCAN on a slab", "program": "dft", "known_error": "In our r²SCAN tests, work functions were 0.2 eV too low on average and up to 0.7 (37 faces of 16 crystals), and five elements' mean surface energies within 21% of measurement; compounds' are untested."}, "notes": ["The surface stress is rough: in our test on one face of a metal, it went from 0.8 to 1.9 N/m with the mesh and the thickness.", "The cut leaves half of one plane on each side, and a face that ends in a whole plane can have very different values.", "The cut breaks 33.1 Mo–P (2.45 Å) and 11.0 Mo–Mo (3.18 Å) bonds per nm², for the two new faces together.", "The slab is bare and stoichiometric. A learned potential (PET-OMat) chose its cut and starting positions, from which r²SCAN relaxed it. A reconstruction may have been missed, and no other thickness was tried."], "structure": {"cell": {"a": 3.235, "c": 3.182}, "sites": [["Mo", "1a", 0, 0, 0], ["P", "1d", "1/3", "2/3", 0.5]], "relaxed_in": "r²SCAN", "starting_structure": "a measured one from the Crystallography Open Database", "slab": {"atoms": 20, "thickness_A": 15.9, "surface_cell": {"a": 3.23, "b": 5.6, "gamma": 90.0}}}, "values": {"surface_energy_J_per_m2": 2.55, "work_function_eV": 5.44, "tensile_surface_stress_averaged_over_directions_N_per_m": 4.0, "outer_atoms_move_out_from_slab_middle_A": {"P": -0.1}}, "ground_state": {"method": "r²SCAN", "program": "dft", "energy_above_hull_meV_per_atom": 0, "magnetic_order": "none"}, "notes_on_the_results": {"notes": ["Another cut of this face gives 3.0 J/m², as the mean of its two sides."]}, "run_times": {"this_property": ["The learned potential PET-OMat, first guess at the structure, which DFT may not use (2 atoms): 10 s on 4 vCPUs (AMD EPYC).", "The learned potential PET-OMat, screening and relaxations of candidate slabs, 3 runs (at most 112 atoms): from 19 s (1 face) to 70 s (12 faces) on 16 vCPUs, summing to 1.9 min.", "r²SCAN relaxation in a fixed cell, 4 runs (cell with vacuum): from 9 s (10 atoms, 144 k-points, 4 steps) to 77 s (14 atoms, 144 k-points, 4 steps) on 16 vCPUs, summing to 2.9 min.", "r²SCAN single point, 3 runs (cell with vacuum): from 20 s (14 atoms, 289 k-points) to 22 s (12 atoms, 289 k-points) on 16 vCPUs, summing to 64 s.", "r²SCAN single point, 5 runs: from 4 s (2 atoms, 6,069 k-points) to 50 s (2 atoms, 8,959 k-points) on 4 vCPUs (AMD EPYC), summing to 95 s.", "Together these used 1.7 vCPU-hours.", "These runs were for 4 cuts of its faces together."]}}